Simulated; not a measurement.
{"formula": "C9H6O4Zn", "space_group": "P2_1/c", "property": "relaxed structure and formation energy", "method": {"name": "r²SCAN+rVV10", "program": "dft", "known_error": "On molecular and organic crystals with hydrogen in our tests, none with a Hubbard U, it put 14 formation energies 0.1 eV per atom below their measured enthalpies, and made volumes 5% too small, on average. Its competing phases and elements may have used any of our builds. Put on one zero, their energies agreed within 0.13 meV per atom in nine of ten, but about one magnetic run in fifty ended in another state."}, "notes": ["The hull is built from a list of measured and predicted phases of these elements, in the same method. Most of those were relaxed by a learned potential and then loosely by DFT, which in a few left the potential's cell as it was.", "The formation energy leaves out zero-point energy, which matters with so much hydrogen.", "An organic compound can lie far above the hull and still keep, since its bonds change only over high barriers.", "The groups are judged by their atoms' distances, and leave out bonds to metals.", "A label such as H1 counts that element's sites, in the structure's order.", "The formation energy is relative to hcp Zn, H₂ molecules, graphite and O₂ molecules.", "Our list of phases has no other structure of this formula, so none was compared.", "The gap in r²SCAN+rVV10 is typically 20 to 30% too narrow, by our tests."], "caution": "Some of these results are doubtful; see the notes after them.", "values": {"formation_energy_eV_per_atom": -0.488, "energy_above_hull_meV_per_atom": 159, "cohesive_energy_eV_per_atom": 5.31, "band_gap_eV": 3.24, "gap_is_direct": false, "least_direct_gap_eV": 3.51, "density_g_per_cm3": 2.07, "volume_Å3_per_atom": 9.77, "magnetic_order": "none", "covalent_groups_of_non_metals_per_formula_unit": {"C9H6O4": 1}, "dimensions_of_bonding": 3, "is_polar": false, "nearest_neighbours_Å": {"H–C": 1.08, "C–O": 1.26, "C–C": 1.39, "Zn–O": 1.91}, "neighbours": {"Zn": "4 O at 1.91 to 1.97 Å [ZnO₄, with angles of 97 to 130°]", "H1, H2, H3, H4, H5 and H6": "1 C at 1.08 to 1.09 Å", "C1": "3 H at 1.09 Å and 1 C at 1.50 Å", "C2 and C4": "2 O at 1.26 to 1.27 Å (124° apart) and 1 C at 1.48 to 1.49 Å", "C3, C8 and C9": "1 H at 1.08 Å and 2 C at 1.39 to 1.40 Å (C–C–C 119 to 121°)", "C5, C6 and C7": "3 C at 1.39 to 1.50 Å", "O1, O2, O3 and O4": "1 C at 1.26 to 1.27 Å and 1 Zn at 1.91 to 1.97 Å (C–O–Zn 121 to 130°)"}, "shortest_distances_of_other_pairs_Å": {"Zn–Zn": 3.31}, "lowest_mixture_of_other_formulas": [{"formula": "H2O", "space_group": "R-3", "share_of_atoms": 0.45, "formation_energy_eV_per_atom": -1.067, "structure_is_from": "the Materials Project"}, {"formula": "C", "share_of_atoms": 0.45}, {"formula": "ZnO", "space_group": "P6_3mc", "share_of_atoms": 0.1, "formation_energy_eV_per_atom": -1.665, "structure_is_from": "the Materials Project"}], "energy_above_that_mixture_meV_per_atom": 159}, "structure": {"cell": {"a": 4.505, "b": 11.424, "c": 15.211, "beta": 93.11}, "sites": [["Zn", "4e", 0.1822, 0.1259, 0.0002], ["H", "4e", -0.1201, 0.5585, 0.0892], ["H", "4e", 0.066, 0.1329, 0.3099], ["H", "4e", 0.0906, 0.7098, 0.764], ["H", "4e", 0.1536, 0.6693, 0.1017], ["H", "4e", 0.2592, 0.0872, 0.5422], ["H", "4e", 0.3399, 0.576, 0.2958], ["C", "4e", 0.048, 0.5967, 0.1348], ["C", "4e", 0.2229, 0.5573, 0.6348], ["C", "4e", 0.2714, 0.6514, 0.7832], ["C", "4e", 0.3147, 0.7526, 0.4314], ["C", "4e", 0.2757, 0.5077, 0.1645], ["C", "4e", 0.3658, 0.5675, 0.7246], ["C", "4e", 0.4113, 0.659, 0.867], ["C", "4e", 0.3638, 0.0799, 0.6078], ["C", "4e", 0.4094, 0.5112, 0.2491], ["O", "4e", 0.0167, 0.1129, 0.8821], ["O", "4e", 0.0663, 0.7036, 0.4147], ["O", "4e", 0.3485, 0.0067, 0.0799], ["O", "4e", 0.4774, 0.7328, 0.5006]], "relaxed_in": "r²SCAN+rVV10", "before_relaxation": {"source": "a measured one from the Crystallography Open Database", "space_group": "P2_1/c", "cell": {"a": 4.58, "b": 12.118, "c": 15.23, "beta": 94.19}, "sites": [["Zn", "4e", 0.1849, 0.1293, 0.0083], ["H", "4e", 0.042, 0.5699, 0.0667], ["H", "4e", 0.0559, 0.0884, 0.3379], ["H", "4e", 0.1026, 0.7026, 0.7604], ["H", "4e", 0.2009, 0.6584, 0.1282], ["H", "4e", 0.3148, 0.0911, 0.5506], ["H", "4e", 0.39, 0.5598, 0.2839], ["C", "4e", 0.1083, 0.5873, 0.1263], ["C", "4e", 0.1991, 0.5613, 0.632], ["C", "4e", 0.2498, 0.6534, 0.7793], ["C", "4e", 0.2944, 0.7494, 0.4246], ["C", "4e", 0.3249, 0.5011, 0.1611], ["C", "4e", 0.3362, 0.5707, 0.7233], ["C", "4e", 0.3847, 0.6619, 0.8637], ["C", "4e", 0.4044, 0.0849, 0.6072], ["C", "4e", 0.4494, 0.5053, 0.246], ["O", "4e", 0.0261, 0.1193, 0.8882], ["O", "4e", 0.0464, 0.7074, 0.4083], ["O", "4e", 0.3143, 0.0022, 0.079], ["O", "4e", 0.4644, 0.7227, 0.4904]]}}, "measured": ["Measured at an unlisted temperature: a = 4.580 Å, b = 12.118 Å, c = 15.230 Å and β = 94.19° (Inorganic Chemistry, 2011; COD 4326492). The relaxed volume is 7.3% smaller. In the measured cell, the relaxed fractional coordinates put the farthest atom 0.85 Å from its measured place."], "notes_on_the_results": {"notes": ["DFT reaches this structure both by itself and after a learned potential has taken the relaxation's first steps. No distortion of lower symmetry was looked for, except any that an order of spins or orbitals brings, so the crystal may be unstable against one.", "Its volume ends 7% smaller than in the measured structure from which it began.", "No moments survive from a start with parallel spins.", "The band gap is indirect, from the zone-boundary point k = (0.5, 0, 0) to Γ. The least direct gap lies at a point near k = (0.5, 0.22, −0.07). Here k is in the reciprocal axes of the conventional cell."]}, "run_times": {"relaxation_and_ground_state": ["The learned potential PET-MAD, first guess at the structure, which DFT may not use (80 atoms): 49 s on 4 vCPUs (AMD EPYC).", "r²SCAN+rVV10 single point, 3 runs (80 atoms): from 22 s (12 k-points, spin-polarised) to 24 s (60 k-points) on 16 vCPUs (AMD EPYC), summing to 69 s.", "r²SCAN+rVV10 relaxation, 2 runs (80 atoms, 14 steps): 31 s (8 k-points) and 47 s (12 k-points) on 16 vCPUs (AMD EPYC).", "r²SCAN+rVV10 single point with band energies, 3 runs (80 atoms, 12 k-points): from 19 s (bands at 26 k-points) to 36 s (bands at 55 k-points) on 16 vCPUs (AMD EPYC), summing to 84 s.", "Together these used 65 vCPU-minutes."]}}